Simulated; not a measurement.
{"formula": "Cs2OsCl4F2", "space_group": "I4/mmm", "property": "magnetic ground state among collinear orders", "method": {"name": "r²SCAN+rVV10", "program": "dft", "known_error": "On insulators without a U in our tests, it told rightly whether a magnet has a net moment or is an antiferromagnet in 124 of 135, missed measured ordered moments by 0.4 μB on average, and gave an order to 9 of 22 that really have none. Its competing phases and elements may have used any of our builds. Put on one zero, their energies agreed within 0.13 meV per atom in nine of ten, but about one magnetic run in fifty ended in another state."}, "notes": ["The moments are spins alone, and a site's is that within a sphere whose radius is about 0.4 of its atom's shortest bond. That holds only a third to three quarters of a 4d or 5d ion's spin.", "The values with spin–orbit coupling rest on a further run, with no atom moved and the spins started along c. All the others leave it out.", "Without a U, the gap in r²SCAN+rVV10 of a compound with moments on an open d shell can be several times too narrow.", "With spin–orbit coupling a gap in r²SCAN+rVV10 is usually too narrow, so it needn't be nearer the real one than the gap without.", "The magnetic orders were compared without spin–orbit coupling, which is strong on Os, and can change which is lowest."], "caution": "Some of these results are doubtful; see the notes after them.", "values": {"magnetic_order": "antiferromagnetic", "kind_of_order_is_decided_in_this_method": true, "net_moment_μB_per_formula_unit": 0.0, "site_moments_μB": {"Os": [0.96, -0.96], "F": [0.12, -0.12]}, "with_spin_orbit": {"sizes_of_spin_moments_μB": {"Os": 0.93}}, "without_it_on_the_same_k_points": {"sizes_of_spin_moments_μB": {"Os": 0.96}}, "list_of_orders": [{"order": "the ground state's order (spins opposed in none of the Os–Os pairs at 6.99 Å and all at 7.04 Å)", "energy_meV_per_magnetic_atom": -1.0}, {"order": "spins opposed in all of the Os–Os pairs at 6.99 Å and half at 7.04 Å", "energy_meV_per_magnetic_atom": -0.9}, {"order": "spins opposed in half of the Os–Os pairs at 6.99 Å and half at 7.04 Å", "energy_meV_per_magnetic_atom": -0.7}, {"order": "parallel spins", "energy_meV_per_magnetic_atom": 0}]}, "structure": {"cell": {"a": 6.994, "c": 10.011}, "sites": [["Cs", "4d", 0, 0.5, 0.25], ["Os", "2a", 0, 0, 0], ["Cl", "8h", 0.238, 0.238, 0], ["F", "4e", 0, 0, 0.1912]], "relaxed_in": "r²SCAN+rVV10", "starting_structure": "a calculated one, made by putting other elements into a structure from the Materials Project or the Crystallography Open Database and relaxing it with the learned potential PET-OMat"}, "ground_state": {"method": "r²SCAN+rVV10", "program": "dft", "energy_above_hull_meV_per_atom": 5}, "notes_on_the_results": {"notes": ["By their coarse meshes of k-points, the list's energies can be several meV off.", "Spins are parallel out to 6.99 Å, and opposed in all of the Os–Os pairs at 7.04 Å and in none at 9.89 Å. The spins form alternating (001) layers, 5.0 Å apart. With its spins parallel, the net moment is 2.00 μB per formula unit, which counts the spin outside the spheres too.", "This is the lowest state found from five collinear starts. The list's distances and energies, per Os, are from rougher runs with fewer k-points, on the structure relaxed from parallel spins. With the full k-points, and relaxed only where that promised a gain, this state lies 1.0 meV per Os below parallel spins. Relaxing this order promised next to no gain, so its structure is the one to which the parallel start relaxed. The list leaves out the state without moments, which lies at +954.", "By the formula's charges, its Os has four 5d electrons, and in an octahedron spin–orbit coupling usually leaves such an ion with no moment (J = 0). So the real crystal may well have no moments on Os, and no order of them. In our tests K₂OsBr₆ and Ba₂YIrO₆ kept their moments even with the coupling, though both are really non-magnetic (Warzanowski et al., doi:10.1103/PhysRevB.108.125120, 2023; and Hammerath et al., arXiv:1707.06027, 2017)."]}}